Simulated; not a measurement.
{"formula": "In3BiTe", "space_group": "P2_1/m", "property": "surface energy and work function", "of": {"face": "(1 0 -1)", "termination": "In, with In at 0.75 Å and Bi at 0.89 Å beneath it as cut"}, "method": {"name": "r²SCAN+rVV10 on a slab", "program": "dft", "known_error": "In our r²SCAN tests, work functions were 0.2 eV too low on average and up to 0.7 (37 faces of 16 crystals), and five elements' mean surface energies within 21% of measurement; compounds' are untested."}, "notes": ["The surface stress is rough: in our test on one face of a metal, it went from 0.8 to 1.9 N/m with the mesh and the thickness.", "The cut breaks 8.5 In–Bi (3.12 to 3.58 Å) and 4.2 In–In (3.14 Å) bonds per nm², for the two new faces together.", "The slab is bare and stoichiometric. A learned potential (PET-OMat) chose its cut and starting positions, from which r²SCAN+rVV10 relaxed it. A reconstruction may have been missed, and no other thickness was tried.", "The values leave out spin–orbit coupling."], "caution": "Some of these results are doubtful; see the notes after them.", "structure": {"cell": {"a": 7.322, "b": 4.682, "c": 9.878, "beta": 109.85}, "sites": [["In", "2e", 0.0026, 0.25, 0.3947], ["In", "2e", 0.6281, 0.25, 0.6151], ["In", "2e", 0.7003, 0.25, 0.9808], ["Bi", "2e", 0.5499, 0.25, 0.29], ["Te", "2e", 0.0253, 0.25, 0.8273]], "relaxed_in": "r²SCAN+rVV10", "starting_structure": "a calculated one from the Alexandria database", "slab": {"atoms": 20, "thickness_A": 13.5, "surface_cell": {"a": 4.68, "b": 10.1, "gamma": 90.0}}}, "values": {"surface_energy_J_per_m2": 0.34, "work_function_eV": 3.9, "tensile_surface_stress_averaged_over_directions_N_per_m": 0.2, "outer_atoms_move_out_from_slab_middle_A": {"In": -0.14}}, "ground_state": {"method": "r²SCAN+rVV10", "program": "dft", "energy_above_hull_meV_per_atom": 81, "magnetic_order": "none"}, "notes_on_the_results": {"notes": ["The slab has a gap of 0.17 eV, at whose middle the Fermi level is taken.", "The atoms of so soft a crystal can stay where the learned potential left them, with forces under the limit, so the outer atoms' moves are unsure.", "Another cut of this face gives 0.41 J/m².", "The remaining notes are on the crystal's structure and ground state.", "The ground state's bands, in r²SCAN+rVV10, touch or overlap only slightly, and that functional can close a real gap."]}, "run_times": {"this_property": ["The learned potential PET-OMat, first guess at the structure, which DFT may not use (10 atoms): 9 s on 4 vCPUs (Intel Xeon).", "The learned potential PET-OMat, screening and relaxations of candidate slabs, 3 runs (at most 128 atoms): from 34 s (1 face) to 4.3 min (13 faces) on 16 vCPUs, summing to 5.6 min.", "r²SCAN+rVV10 relaxation in a fixed cell, 6 runs (cell with vacuum): from 40 s (20 atoms, 40 k-points, 6 steps) to 2.7 min (40 atoms, 16 k-points, 10 steps) on 16 vCPUs (AMD EPYC), summing to 7.3 min.", "r²SCAN+rVV10 single point, 9 runs: from 23 s (10 atoms, 720 k-points) to 98 s (40 atoms, 36 k-points, cell with vacuum) on 16 vCPUs (AMD EPYC), summing to 6.9 min.", "r²SCAN+rVV10 single point with band energies, 3 runs (20 atoms, cell with vacuum): from 45 s (72 k-points, bands at 18 k-points) to 57 s (96 k-points, bands at 22 k-points) on 16 vCPUs (AMD EPYC), summing to 2.5 min.", "r²SCAN+rVV10 single point (10 atoms, 720 k-points): 2.4 min on 4 vCPUs (Intel Xeon Platinum 8488C).", "Together these used 6.1 vCPU-hours.", "These runs were for 6 cuts of its faces together."]}}